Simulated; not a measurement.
{"formula": "Cs2KLuCl6", "space_group": "Fm-3m", "property": "spin–orbit splittings at the band edges", "method": {"name": "r²SCAN with spin–orbit coupling", "program": "dft", "known_error": "In our tests on 11 semiconductors with no atom heavier than tellurium, r²SCAN's split-off energies were typically 5% under the measured ones (in Carrier and Wei, arXiv:cond-mat/0403409), while its gaps are usually too narrow, and its spin splittings have had only one test against measurement (Sakano et al., arXiv:1205.3005)."}, "notes": ["The bands, and so the gap, were made self-consistent with spin–orbit coupling, with no atom moved.", "The crystal has an inversion, which with time reversal keeps every level twofold, so no band's spins are split.", "The remaining notes are on the crystal's structure and ground state.", "The gap of a halide in r²SCAN+rVV10 is typically 25 to 35% too narrow, by our tests."], "values": {"r²SCAN_gap_without_the_coupling_eV": 6.08, "r²SCAN_gap_with_the_coupling_eV": 6.01, "valence_top_at": "Γ", "conduction_bottom_at": "Γ", "valence_spin_splitting_meV": 0, "valence_spin_splitting_coefficient_α_eV_Å": 0, "conduction_spin_splitting_meV": 0, "conduction_spin_splitting_coefficient_α_eV_Å": 0}, "structure": {"cell": {"a": 10.971}, "sites": [["Cs", "8c", 0.25, 0.25, 0.25], ["K", "4a", 0, 0, 0], ["Lu", "4b", 0.5, 0.5, 0.5], ["Cl", "24e", 0.2664, 0, 0]], "relaxed_in": "r²SCAN+rVV10", "starting_structure": "a calculated one from the Materials Project"}, "ground_state": {"method": "r²SCAN+rVV10", "program": "dft", "energy_above_hull_meV_per_atom": 6, "magnetic_order": "none"}, "notes_on_the_results": {"notes": ["Without the coupling, the valence edge at Γ is a threefold level. With it, the second pair of levels there lies under 1 meV lower than the first, and the third 63 meV lower. The closest fit to one threefold level has a split-off energy of 63 meV. That doesn't count as a value, since without the coupling another level lies only 127 meV beyond it, and may be among those pairs.", "Without the coupling, the conduction edge isn't a threefold level that lies clear of the other bands, so it gets no split-off energy."]}, "run_times": {"this_property": ["r²SCAN single point, 2 runs (10 atoms): 6 s (3×3×3 k-mesh) and 9 s (5×5×5 k-mesh) on 4 vCPUs (Intel Xeon).", "r²SCAN single point with band energies, 2 runs (10 atoms, 3×3×3 k-mesh): 7 s (bands at 2 k-points) and 12 s (bands at 20 k-points) on 4 vCPUs (Intel Xeon).", "r²SCAN+SOC single point with band energies (10 atoms, 3×3×3 k-mesh, with a search for the band edges over many further k-points): 15 s on 16 vCPUs (Intel Xeon).", "Together these used 6.3 vCPU-minutes."]}}